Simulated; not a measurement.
{"formula": "NaMnF3", "space_group": "Pnma", "property": "the elastic constants, and the bulk, shear and Young's moduli, in HSE06", "method": {"name": "small strains in HSE06, starting from the crystal as relaxed in HSE06", "program": "dft", "run_in": "HSE06", "as_run": ["The DFT code strained the relaxed crystal in HSE06. Its stresses aren't corrected for its coarse k-mesh, since r²SCAN may not hold this insulator's state."], "in_general": "The crystal is relaxed in HSE06, with D3 dispersion if its ground state is in HSE06+D3 or has layers, chains or molecules, and strained slightly along each independent direction, in its magnetic order. Each cell's atoms are relaxed on a coarse k-mesh, and r²SCAN's change of stress on a fine one corrects for that, except in magnetic, correlated or nearly gapless insulators. The moduli are Hill's means at 0 K. The DFT code relaxes the crystal and each strained cell's atoms, and gives the stresses. Our own scripts combine them and fit the constants."}, "notes": ["The DFT code strained the relaxed crystal in HSE06. Its stresses aren't corrected for its coarse k-mesh, since r²SCAN may not hold this insulator's state."], "structure": {"cell": {"a": 5.77, "b": 8.02, "c": 5.547}, "sites": [["Na", "4c", 0.0568, 0.25, 0.5159], ["Mn", "4a", 0, 0, 0], ["F", "4c", 0.4469, 0.25, 0.3818], ["F", "8d", 0.1972, 0.5626, 0.3069]], "relaxed_in": "HSE06", "starting_structure": "a measured one from the Crystallography Open Database"}, "values": {"bulk_modulus_in_HSE06_in_GPa": 64, "shear_modulus_in_HSE06_in_GPa": 29, "Young's_modulus_in_HSE06_in_GPa": 75}, "notes_on_the_results": {"notes": ["Elastic constants in GPa (atoms relaxed under strains of about 1%, x along a and y in the plane of a and b): C₁₁ = 118, C₁₂ = 41.1, C₁₃ = 50.3, C₂₂ = 105, C₂₃ = 38.1, C₃₃ = 95.5, C₄₄ = 23.1, C₅₅ = 31.9, C₆₆ = 27.1.", "A polycrystal, by Hill's mean: bulk modulus 63.7 GPa, shear modulus 28.6 GPa, Young's modulus 74.7 GPa, Poisson's ratio 0.30."]}, "run_times": {"this_calculation": ["HSE06 relaxation in a fixed cell for the elastic constants, 7 runs (20 atoms, 18 k-points, spin-polarised): from 34 s (4 steps) to 1.7 min (3 steps) on 16 vCPUs, summing to 6.5 min."]}}